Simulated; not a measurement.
{"material": "Al0.75Sc0.25N with Y on 8.33% of the cation sites, as a (0001) film at -2% biaxial strain", "wanted": "its permittivity, stiffness and piezoelectric constants", "series": ["Wurtzites with 4 Y on cation sites, in a cell of 48 formula units, as a film at -2% strain: the host changes", "Al0.75Sc0.25N with 4 X on cation sites, in a cell of 48 formula units, as a film at -2% strain: the element X changes", "Al0.75Sc0.25N with 4 Y on cation sites, in a cell of 48 formula units, as a film: the strain changes", "Al0.75Sc0.25N with n Y on cation sites, in a cell of 48 formula units, as a film at -2% strain: the number n changes"], "method": "Plane-wave PAW DFT in our DFT code, at 0 K, in a neutral periodic cell of 48 formula units, Al32Sc12Y4N48, with a smooth cutoff centred at 570 eV (510 in HSE06). Structures were searched with the learned potential PET-MAD, and relaxed on the forces of r²SCAN+rVV10. The cations are in one fixed quasi-random arrangement. The film is a bulk cell with no surfaces, whose plane is held at this strain from the same composition's stress-free wurtzite phase (positive is tensile). Its height is free. Values in r²SCAN, PBEsol and LDA are each relaxed again in that functional, on its own lattice. Gaps are between the last filled and the first empty level on four k-points that include Γ, after a search for lower electronic states, and HSE06's are on the r²SCAN+rVV10 structures. Optical permittivities and Born charges are by perturbation theory, on k-points that our DFT code refines. The ions' harmonic response, the stiffness and the Berry phases are by finite differences on the k-point (¼, ¼, ¼).", "definitions": "Permittivities are relative and at fixed strain, stiffnesses are at fixed field, and piezoelectric constants are the proper ones. All are those of one domain, with no part from moving walls, hopping defects or a change of phase. Axis 3 is c, from a cation to the anion that it bonds along c, and the tensors are averaged about it. d33f = e33/C33 and e31f = e31 − e33·C13/C33 are a clamped film's, kt² = e33²/(e33² + ε₀·ε33·C33), and the sound speed is the longitudinal one at open circuit. Stiffnesses are the slopes of the stress in the strained state, and C13 is that of σ3. The effective polar frequency is that at which one vibration with all the Born charges' strength would give the ions' part of the permittivity. The shifts are means along axis 3, for a field or a strain along it, and linearity is tested only there. Coordinations are Hoppe's effective ones.", "known_errors": ["Mean errors of r²SCAN+rVV10 against measurements at room temperature, with marks that were set beforehand: undoped wurtzites' stiffness, 5% on 15 values (mark 10%); undoped wurtzites' piezoelectric constants, 17% on 6 values (mark 20%); undoped wurtzites' static permittivity, 8% on 5 values (mark 15%); AlScN's stiffness, 5% on 14 values (mark 10%) and 8% on 6 changes with doping (mark 50%); AlScN's piezoelectric constants e, 10% on 11 values (mark 20%) and 22% on 2 changes with doping (mark 50%); AlScN's piezoelectric constants d, 13% on 7 values (mark 30%); d33 in wurtzite alloys other than AlScN, 57% on 4 values (mark 30%), which misses; their gain in d33, 37% on 6 changes with doping (mark 50%); AlN alloys' coupling, 36% on 7 values (mark 30%) and 65% on 2 changes with doping (mark 50%), which misses; AlN alloys' sound speed, 6% on 5 values (mark 7%) and 20% on 3 changes with doping (mark 50%); AlN alloys' static permittivity, 19% on 8 values (mark 20%); wurtzites' optical permittivity, 12% on 11 values (mark 10%) and 37% on 5 changes with doping (mark 50%), which misses.", "For AlN and its alloys alone, the sizes were off by these amounts: static permittivity −35 to +15% (9 values); constants e −13 to +24% (14 values); constants d −22 to +28% (9 values); coupling −4 to +94% (7 values); stiffness −16 to +14% (19 values); optical permittivity −6 to −3% (3 values).", "Most alloys' measured values are films' or resonators', and laboratories differ by up to about half, so that error may not all be the method's. Strained films, GaN's piezoelectric constants and hosts other than AlN, GaN and ZnO weren't checked against measurements.", "Against denser k-meshes, in three alloys, the semilocal permittivities, stiffnesses and e33 moved by 0.2% at most, and the shears' e by under 2%.", "In 8 polar cells VASP, along our DFT code's patterns of shifts, differed on average by 12.6% in the ions' part of ε33, 1.2% in e33 and 0.3% in C33.", "In 12 nitride alloys, the standard deviation between two or three quasi-random arrangements was 0 to 8% in e33, 1 to 12% in d33f and 0 to 5% in ε33."], "phases": {"wurtzite": {"static_permittivity_33": {"r²SCAN+rVV10": 12.16, "r²SCAN": 12.19, "PBEsol": 12.94, "LDA": 12.73}, "static_permittivity_11": {"r²SCAN+rVV10": 9.54, "r²SCAN": 9.56, "PBEsol": 10.1, "LDA": 9.93}, "optical_permittivity_33": {"r²SCAN+rVV10": 5.19, "r²SCAN": 5.17, "PBEsol": 5.68, "LDA": 5.63}, "optical_permittivity_11": {"r²SCAN+rVV10": 5.03, "r²SCAN": 5.01, "PBEsol": 5.48, "LDA": 5.44}, "e33_C_per_m2": {"r²SCAN+rVV10": 1.86, "r²SCAN": 1.79, "PBEsol": 1.96, "LDA": 2.08}, "e31_C_per_m2": {"r²SCAN+rVV10": -0.78, "r²SCAN": -0.76, "PBEsol": -0.79, "LDA": -0.81}, "e15_C_per_m2": {"r²SCAN+rVV10": -0.47, "r²SCAN": -0.45, "PBEsol": -0.46, "LDA": -0.48}, "d33f_pm_per_V": {"r²SCAN+rVV10": 7.11, "r²SCAN": 6.81, "PBEsol": 8.17, "LDA": 8.38}, "e31f_C_per_m2": {"r²SCAN+rVV10": -1.72, "r²SCAN": -1.64, "PBEsol": -1.84, "LDA": -1.97}, "thickness_coupling_kt2_percent": {"r²SCAN+rVV10": 11.0, "r²SCAN": 10.1, "PBEsol": 12.3, "LDA": 13.4}, "C33_GPa": {"r²SCAN+rVV10": 262, "r²SCAN": 263, "PBEsol": 240, "LDA": 248}, "C11_GPa": {"r²SCAN+rVV10": 307, "r²SCAN": 308, "PBEsol": 291, "LDA": 302}, "C12_GPa": {"r²SCAN+rVV10": 166, "r²SCAN": 162, "PBEsol": 160, "LDA": 170}, "C13_GPa": {"r²SCAN+rVV10": 132, "r²SCAN": 129, "PBEsol": 129, "LDA": 137}, "C44_GPa": {"r²SCAN+rVV10": 81, "r²SCAN": 81, "PBEsol": 75, "LDA": 78}, "sound_speed_along_c_km_per_s": {"r²SCAN+rVV10": 8.99, "r²SCAN": 8.98, "PBEsol": 8.66, "LDA": 8.76}, "gap_eV": {"r²SCAN+rVV10": 3.72, "r²SCAN": 3.75, "PBEsol": 3.29, "LDA": 3.25, "HSE06": 4.63}, "lattice_constants_A": {"r²SCAN+rVV10": [3.218, 5.142], "r²SCAN": [3.221, 5.155], "PBEsol": [3.224, 5.133], "LDA": [3.2, 5.084]}, "what_explains_them_in_r²SCAN+rVV10": {"c_over_a": 1.598, "mean_u": 0.3854, "least_and_most_buckling_of_a_column_A": [0.36, 0.71], "volume_per_cation_site_A3": 23.06, "density_g_per_cm3": 3.647, "by_element": {"Al": {"coordination": 4.0, "bond_A": 1.895, "bader_charge_e": 2.49, "born_charge_11_33_e": [2.62, 2.72], "shift_against_N_pm_per_MV_per_cm": 0.24, "shift_against_N_pm_per_percent_of_strain": 0.7}, "Y": {"coordination": 4.0, "bond_A": 2.186, "bader_charge_e": 1.95, "born_charge_11_33_e": [3.24, 3.31], "shift_against_N_pm_per_MV_per_cm": 0.4, "shift_against_N_pm_per_percent_of_strain": 2.17}, "Sc": {"coordination": 3.9, "bond_A": 2.068, "bader_charge_e": 1.87, "born_charge_11_33_e": [3.04, 3.22], "shift_against_N_pm_per_MV_per_cm": 0.42, "shift_against_N_pm_per_percent_of_strain": 2.23}, "N": {"coordination": 3.7, "bond_A": 1.936, "bader_charge_e": -2.29, "born_charge_11_33_e": [-2.78, -2.89]}}, "mean_stress_in_the_plane_GPa": -6.4, "effective_polar_frequency_11_33_per_cm": [610, 511], "ions'_part_of_the_permittivity_33": {"linear": 6.97, "between fields of ±1 MV/cm": 6.95}, "with_the_ions_clamped": {"e33_C_per_m2": -0.63, "C33_GPa": 391}, "ions'_part_of_e33_C_per_m2": {"linear": 2.49, "between strains of ±0.5%": 2.49}}}}, "changes": {"from": "Al0.75Sc0.25N with Y on 8.33% of the cation sites, as a (0001) film at 0% biaxial strain", "the wurtzite phase's static permittivity along c": {"r²SCAN+rVV10": -1.13, "r²SCAN": -1.13, "PBEsol": -1.3, "LDA": -1.27, "methods_agree_on_the_sign": "yes"}, "the wurtzite phase's e33, in C/m²": {"r²SCAN+rVV10": -0.52, "r²SCAN": -0.52, "PBEsol": -0.57, "LDA": -0.57, "methods_agree_on_the_sign": "yes"}, "the wurtzite phase's d33 with its plane clamped, in pm/V": {"r²SCAN+rVV10": -3.49, "r²SCAN": -3.44, "PBEsol": -4.44, "LDA": -4.37, "methods_agree_on_the_sign": "yes"}, "the wurtzite phase's thickness coupling kt², in %": {"r²SCAN+rVV10": -6.6, "r²SCAN": -6.6, "PBEsol": -7.9, "LDA": -8.0, "methods_agree_on_the_sign": "yes"}, "the wurtzite phase's C33, in GPa": {"r²SCAN+rVV10": 38, "r²SCAN": 38, "PBEsol": 39, "LDA": 40, "methods_agree_on_the_sign": "yes"}}, "r²SCAN+rVV10_structure_of_the_wurtzite_phase": {"cell_A": [[9.654, 0.0, 0.0], [0.0, 11.148, 0.0], [0.0, 0.0, 10.285]], "fractional_positions": {"Al": "0.0012 0.0033 0.9987; 0.1611 0.2478 0.0123; 0.9993 0.1603 0.2509; 0.1621 0.4057 0.2512; 0.9940 0.9978 0.4995; 0.1558 0.2465 0.4959; 0.9981 0.1510 0.7492; 0.9998 0.4928 0.0122; 0.1611 0.9252 0.2557; 0.9982 0.5018 0.5052; 0.1596 0.7540 0.5133; 0.9909 0.6706 0.7502; 0.1614 0.9184 0.7454; 0.3335 0.1740 0.2630; 0.5037 0.4103 0.2635; 0.5096 0.2466 0.4986; 0.3307 0.4950 0.0205; 0.5001 0.7602 0.9959; 0.5066 0.9257 0.2561; 0.5072 0.7560 0.5038; 0.5010 0.9166 0.7440; 0.8405 0.2410 0.0038; 0.6669 0.1629 0.2562; 0.6730 0.9971 0.5019; 0.8350 0.2364 0.5008; 0.6737 0.1540 0.7449; 0.8334 0.7606 0.9925; 0.8315 0.9268 0.2506; 0.6697 0.5059 0.5080; 0.8347 0.7536 0.5096; 0.6707 0.6849 0.7469; 0.8386 0.9173 0.7471", "Y": "0.1701 0.4115 0.7608; 0.0013 0.6770 0.2491; 0.8352 0.4041 0.7380; 0.6656 0.5106 0.9909", "Sc": "0.1620 0.7516 0.9796; 0.3244 0.9994 0.0124; 0.4993 0.2481 0.0016; 0.3322 0.9956 0.4801; 0.3315 0.1559 0.7385; 0.4998 0.4143 0.7351; 0.3372 0.6792 0.2401; 0.3299 0.5013 0.4763; 0.3429 0.6708 0.7451; 0.6710 0.9953 0.9928; 0.8309 0.4059 0.2592; 0.6638 0.6796 0.2532", "N": "0.0001 0.0015 0.1877; 0.1648 0.2418 0.1982; 0.9974 0.1592 0.4347; 0.1455 0.4081 0.4378; 0.9996 0.9936 0.6843; 0.1489 0.2315 0.6773; 0.0030 0.1653 0.9402; 0.1670 0.4155 0.9773; 0.0054 0.4886 0.1943; 0.1770 0.7771 0.1755; 0.9981 0.6678 0.4631; 0.1450 0.9089 0.4380; 0.0047 0.5180 0.6851; 0.1543 0.7550 0.7038; 0.9794 0.6536 0.9430; 0.1554 0.9279 0.9274; 0.3335 0.0073 0.2269; 0.5023 0.2482 0.2083; 0.3331 0.1834 0.4478; 0.5187 0.4109 0.4494; 0.3316 0.9804 0.6837; 0.5176 0.2357 0.6824; 0.3179 0.1709 0.9433; 0.4751 0.4165 0.9362; 0.3341 0.4871 0.2133; 0.5020 0.7746 0.1785; 0.3322 0.6898 0.4494; 0.5203 0.9123 0.4378; 0.3371 0.5053 0.6713; 0.5143 0.7612 0.6843; 0.3477 0.6563 0.9580; 0.4893 0.9154 0.9278; 0.6658 0.0055 0.1974; 0.8328 0.2311 0.1902; 0.6699 0.1605 0.4409; 0.8320 0.4111 0.4711; 0.6690 0.9926 0.6917; 0.8371 0.2147 0.6797; 0.6805 0.1703 0.9294; 0.8517 0.4012 0.9569; 0.6555 0.5000 0.2060; 0.8236 0.7741 0.1750; 0.6714 0.6691 0.4551; 0.8336 0.9152 0.4395; 0.6619 0.5237 0.6969; 0.8355 0.7574 0.6926; 0.6663 0.6999 0.9312; 0.8521 0.9174 0.9305"}}, "run_times": ["one phase's search with PET-MAD, and its r²SCAN+rVV10 relaxations in our DFT code, 2 runs (96 atoms): 111 to 178 s each on 8 vCPUs (AMD EPYC).", "one phase's r²SCAN+rVV10 relaxations in our DFT code as a clamped film, with starts and steps from PET-MAD (96 atoms): 122 s on 8 vCPUs (AMD EPYC).", "r²SCAN+rVV10 relaxations and responses to fields and strains, for 1 phase, in our DFT code (96 atoms): 1,036 s on 16 vCPUs (Intel Xeon 6975P-C).", "the phases relaxed again in r²SCAN, in our DFT code, with steps from PET-MAD (96 atoms): 199 s on 8 vCPUs (Intel Xeon).", "r²SCAN relaxations and responses to fields and strains, for 1 phase, in our DFT code (96 atoms): 502 s on 16 vCPUs (Intel Xeon 6975P-C).", "the phases relaxed again in PBEsol, in our DFT code, with steps from PET-MAD (96 atoms): 201 s on 8 vCPUs (Intel Xeon).", "PBEsol relaxations and responses to fields and strains, for 1 phase, in our DFT code (96 atoms): 675 s on 16 vCPUs (AMD EPYC 9755).", "the phases relaxed again in LDA, in our DFT code, with steps from PET-MAD (96 atoms): 57 s on 8 vCPUs (AMD EPYC 9755).", "LDA relaxations and responses to fields and strains, for 1 phase, in our DFT code (96 atoms): 530 s on 16 vCPUs (Intel Xeon Platinum 8488C).", "HSE06 single points in our DFT code, with a search for lower electronic states (96 atoms): 187 s on 16 vCPUs (Intel Xeon 6975P-C)."]}